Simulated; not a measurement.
{"formula": "Ba3ZnB5O10(PO4)", "space_group": "Pmn2_1", "property": "lattice thermal conductivity", "of": {"temperature_K": 300}, "method": {"name": "the phonons' Boltzmann equation with three-phonon, four-phonon and isotope scattering, and wave-like tunnelling between branches, on forces from r²SCAN", "program": "The DFT code, phono3py 4.13 and FourPhonon 1.3, with our own scripts for the force constants", "known_error": "In our test of r²SCAN near 300 K on 44 crystals that are bonded in three dimensions, it lay typically 13% above single crystals' measured values and 50% above polycrystals', and one in ten was off by a factor of 2."}, "notes": ["The crystal is taken as perfectly ordered, and any mixing of its elements on one kind of site, as in a solid solution, would usually lower the conductivity, and greatly if their masses differ widely.", "The conductivity is a mean over directions, for the perfect lattice as it is at 0 K, whether or not that survives to this temperature.", "The force constants were fitted to the forces in 70 randomly displaced supercells, with Born charges found by perturbation theory with r²SCAN.", "The strongest bonds set the cubic forces' share, which says little of a loosely held atom.", "The carriers' medians are weighted by the heat that each mode carries, and that of the free path needn't be the product of the other two. These medians follow whichever modes still carry the heat, so more scattering can raise them.", "Branches are counted from the lowest at each wavevector.", "The phonons' mesh has 75 wavevectors, and a listed mode's share of the heat is that of all its equivalent wavevectors together. The modes nearest Γ also stand for the longer waves that the mesh misses, so their shares, and those of the lowest frequencies, depend on the mesh.", "Tunnelling between branches is in the conductivity, and is left out of the shares of the heat and of the medians.", "An element's sites are numbered in the order in which the structure lists them.", "Wavevectors q are in the reciprocal axes of the conventional cell.", "The remaining notes are on the crystal's structure and ground state.", "The gap in r²SCAN is typically 20 to 30% too narrow, by our tests."], "caution": "Some of these results are doubtful; see the notes after them.", "values": {"conductivity_W_per_m_K": 1.4, "conductivity_by_axis_W_per_m_K": null, "isotopically_pure_conductivity_W_per_m_K": 1.5, "conductivity_in_100_nm_grains_W_per_m_K": 1.2, "frequency_below_which_heat_is_carried_in_100_nm_grains_cm-1": {"50%": 56, "90%": 479}, "percent_of_heat_by_the_lowest_three_branches_in_100_nm_grains": 51, "lattice_thermal_diffusivity_mm2_per_s": 0.7, "isochoric_heat_capacity_MJ_per_m3_K": 2.02, "heat_carriers": {"median_free_path_nm": 13, "median_speed_km_per_s": 2.3, "median_lifetime_ps": 4.8, "percent_of_heat_capacity_that_carries_half_the_heat": 0.78}, "frequency_below_which_heat_is_carried_cm-1": {"50%": 49, "90%": 369}, "percent_of_heat_by_frequency_cm-1": {"0 to 100": 72, "100 to 200": 7, "200 to 300": 7, "300 to 400": 4, "400 to 500": 2, "500 to 600": 2, "over 600": 5}, "percent_of_heat_by_branch": {"1": 24, "2": 25, "3": 8, "4": 1, "5": 4, "6": 2, "7 to 144": 36}, "modes_that_carry_the_most_heat": [{"branch": 1, "at": "q = (1/3, 0, 0)", "equivalent_wavevectors": 2, "frequency_cm-1": 33, "speed_km_per_s": 2.9, "lifetime_ps": 16, "percent_of_heat": 5.2}, {"branch": 2, "at": "q = (0, 1/5, 0)", "equivalent_wavevectors": 2, "frequency_cm-1": 29, "speed_km_per_s": 2.8, "lifetime_ps": 20, "percent_of_heat": 5.2}, {"branch": 2, "at": "q = (1/3, 0, 1/5)", "equivalent_wavevectors": 4, "frequency_cm-1": 36, "speed_km_per_s": 2.6, "lifetime_ps": 10, "percent_of_heat": 4.2}, {"branch": 2, "at": "q = (0, 1/5, 1/5)", "equivalent_wavevectors": 4, "frequency_cm-1": 41, "speed_km_per_s": 2.9, "lifetime_ps": 9.0, "percent_of_heat": 4.1}, {"branch": 2, "at": "q = (0, 0, 1/5)", "equivalent_wavevectors": 2, "frequency_cm-1": 31, "speed_km_per_s": 3.6, "lifetime_ps": 12, "percent_of_heat": 4.0}, {"branch": 3, "at": "q = (0, 0, 1/5)", "equivalent_wavevectors": 2, "frequency_cm-1": 40, "speed_km_per_s": 3.4, "lifetime_ps": 13, "percent_of_heat": 4.0}, {"branch": 1, "at": "q = (1/3, 0, 1/5)", "equivalent_wavevectors": 4, "frequency_cm-1": 36, "speed_km_per_s": 2.3, "lifetime_ps": 11, "percent_of_heat": 3.3}, {"branch": 1, "at": "q = (0, 1/5, 0)", "equivalent_wavevectors": 2, "frequency_cm-1": 24, "speed_km_per_s": 2.3, "lifetime_ps": 18, "percent_of_heat": 3.1}], "heat_capacity_weighted_anharmonic_linewidth_percent_of_frequency": 2.9, "cubic_forces_at_classical_thermal_displacements_percent_of_harmonic": 13, "four_phonon_percent_of_heat_carrying_phonons_scattering": 10, "tunnelling_percent_of_conductivity": 26}, "structure": {"cell": {"a": 10.372, "b": 7.083, "c": 8.222}, "sites": [["Ba", "2a", 0, 0.0286, 0], ["Ba", "4b", 0.2305, 0.4357, 0.2133], ["Zn", "2a", 0, 0.2406, 0.6081], ["B", "2a", 0, 0.5927, 0.4352], ["B", "4b", 0.1224, 0.8989, 0.4503], ["B", "4b", 0.2377, 0.0523, 0.7006], ["P", "2a", 0, 0.5663, 0.9362], ["O", "2a", 0, 0.3895, 0.0456], ["O", "2a", 0, 0.4025, 0.4178], ["O", "2a", 0, 0.5208, 0.7536], ["O", "2a", 0, 0.9708, 0.5102], ["O", "4b", 0.1157, 0.689, 0.4334], ["O", "4b", 0.1231, 0.6812, 0.9762], ["O", "4b", 0.1538, 0.1898, 0.7386], ["O", "4b", 0.1538, 0.9878, 0.2929], ["O", "4b", 0.2276, 0.9303, 0.5688]], "relaxed_in": "r²SCAN", "starting_structure": "a calculated one from the Materials Project"}, "ground_state": {"method": "r²SCAN", "program": "dft", "energy_above_hull_meV_per_atom": 0, "magnetic_order": "none"}, "notes_on_the_results": {"notes": ["The values by direction aren't settled, since the mesh of phonons is too coarse for them.", "The conductivity would be 9% higher without four-phonon scattering, and unchanged in the relaxation-time approximation.", "Our own correction for the longest sound waves, which phono3py's mesh samples poorly, gives 15% of the conductivity.", "The grains' walls are taken to scatter every phonon. The conductivity in grains includes 0.36 W/(m K) of tunnelling, which was calculated again with the walls' scattering added to the modes' widths.", "Tunnelling isn't calculated again for the mean values without four-phonon scattering and with one isotope of each element, but is held at 0.36 W/(m K).", "By the fitted force constants, the lowest optical mode at Γ is 47 cm⁻¹, with 84% of its kinetic energy on Ba (58% on Ba2 and 26% on Ba1) and 10% on O; and the lowest mode of the waves that double the cell, at q = (0, 0, 1/2), is 39 cm⁻¹, moving the atoms mostly along b, with 72% of its kinetic energy on Ba (51% on Ba2 and 22% on Ba1) and 16% on O. Under 40 cm⁻¹ the fit can be off by tens of cm⁻¹, and can hide a weak instability. A mode can be low because its atoms are heavy, so these shares needn't show which atom is held most loosely.", "A separate calculation of its harmonic spectrum, by frozen waves, found no imaginary mode at its own wavevectors."]}, "run_times": {"this_property": ["Drawing of randomly displaced supercells: 7 s on 4 vCPUs (AMD EPYC).", "r²SCAN single point, 74 runs: from 11 s (192 atoms, 2 k-points) to 73 s (240 atoms, 6 k-points) on 16 vCPUs (AMD EPYC), summing to 33 min.", "r²SCAN DFPT permittivity and Born charges with their ground state (48 atoms, 24 k-points, further k-points of its own for the field's response): 41 s on 16 vCPUs (AMD EPYC).", "phono3py and FourPhonon, phonon Boltzmann transport with three-phonon scattering and randomly sampled four-phonon processes, after a fit of force constants to given forces (48 atoms, 75 three-phonon q-points): 20 min on 16 vCPUs (AMD EPYC).", "Together these used 14 vCPU-hours."]}}